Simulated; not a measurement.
{"formula": "Cu2ZnSiTe2Se2", "space_group": "Fmm2", "property": "surface energy and band edges", "of": {"face": "(1 1 1)", "terminations": ["half a plane of Zn, with Se at 0.75 Å beneath it as cut", "half a plane of Zn, with Te at 0.63 Å beneath it as cut"]}, "method": {"name": "r²SCAN on a slab, with HSE06 for the band edges that are marked so", "program": "dft", "known_error": "In our tests on ten faces, ionisation energies were on average 0.4 eV off in HSE06 and 0.8 in r²SCAN, and up to 1.1 and 1.7 too low (MgO), and seven faces' affinities 0.3 and 0.4 eV off on average, and up to 0.9 and 1.2; the surface energy is untested."}, "notes": ["The cut leaves half of one plane on each side, and a face that ends in a whole plane can have very different values.", "The cut breaks 2.7 Cu–Se (2.41 Å), 2.7 Cu–Te (2.55 Å), 2.7 Zn–Se (2.54 Å) and 2.7 Zn–Te (2.63 Å) bonds per nm², for the two new faces together.", "The slab's two sides differ, so its energy and stress are their means, and any pair of numbers is in the order of the terminations.", "The slab is bare and stoichiometric. A learned potential (PET-OMat) chose its cut and starting positions, from which r²SCAN relaxed it, with its middle held. A reconstruction may have been missed.", "The values leave out spin–orbit coupling.", "The remaining notes are on the crystal's structure and ground state.", "r²SCAN puts Cu's and Ag's filled d levels too high, so such a compound's gap is typically 0.6 to 1.1 eV too narrow, and can close."], "caution": "Some of these results are doubtful; see the notes after them.", "structure": {"cell": {"a": 8.094, "b": 8.215, "c": 11.456}, "sites": [["Cu", "8b", 0.25, 0.25, 0], ["Zn", "4a", 0, 0, 0.2297], ["Si", "4a", 0, 0, 0.7298], ["Te", "8c", 0, 0.2421, 0.8653], ["Se", "8d", 0.2351, 0, 0.6103]], "relaxed_in": "r²SCAN", "starting_structure": "a calculated one from the Open Quantum Materials Database", "slab": {"atoms": 64, "thickness_A": 20.6, "surface_cell": {"a": 7.01, "b": 10.8, "gamma": 102.5}}}, "values": {"mean_surface_energy_J_per_m2": 0.36, "ionisation_energy_eV": [5.03, 4.37], "electron_affinity_eV": [4.67, 4.02], "ionisation_energy_hse06_eV": [5.48, 4.75], "electron_affinity_hse06_eV": [4.56, 3.83], "mean_tensile_surface_stress_averaged_over_directions_N_per_m": 0.2, "outer_atoms_move_out_from_slab_middle_A": [{"Zn": -1.98}, {"Zn": -0.87}]}, "ground_state": {"method": "r²SCAN", "program": "dft", "energy_above_hull_meV_per_atom": 48, "magnetic_order": "none"}, "notes_on_the_results": {"notes": ["Relaxing forms new Cu–Zn bonds of 2.56 Å.", "It moves Zn atoms by up to 2.1 Å, so the values are of a face that has rearranged, and may no longer end as it was cut."]}, "run_times": {"this_property": ["The learned potential PET-OMat, first guess at the structure, which DFT may not use (8 atoms): 9 s on 4 vCPUs (AMD EPYC).", "The learned potential PET-OMat, screening and relaxations of candidate slabs, 4 runs (at most 128 atoms): from 42 s (1 face) to 5.1 min (13 faces) on 16 vCPUs (AMD EPYC), summing to 8.2 min.", "r²SCAN single point, 16 runs: from 18 s (8 atoms, 1,024 k-points) to 4.1 min (64 atoms, 40 k-points, cell with vacuum) on 16 vCPUs (AMD EPYC), summing to 17 min.", "r²SCAN single point, 7 runs: from 18 s (8 atoms, 150 k-points) to 85 s (24 atoms, 16 k-points, cell with vacuum) on 4 vCPUs (AMD EPYC), summing to 4.7 min.", "r²SCAN relaxation in a fixed cell, 6 runs (cell with vacuum): from 36 s (24 atoms, 16 k-points, 5 steps) to 2.9 min (64 atoms, 12 k-points, 6 steps) on 16 vCPUs (AMD EPYC), summing to 7.8 min.", "r²SCAN single point with band energies, 3 runs (cell with vacuum): from 80 s (40 atoms, 16 k-points, bands at 20 k-points) to 3.8 min (64 atoms, 12 k-points, bands at 17 k-points) on 16 vCPUs (AMD EPYC), summing to 6.5 min.", "r²SCAN single point with band energies, 2 runs (8 atoms, bands at 1 k-point): 11 s (75 k-points) and 13 s (5×5×5 k-mesh) on 4 vCPUs (AMD EPYC).", "HSE06 single point with band energies (8 atoms, 75 k-points, bands at 2 k-points): 38 s on 16 vCPUs (AMD EPYC).", "HSE06 single point (8 atoms, 75 k-points): 49 s on 16 vCPUs (AMD EPYC).", "HSE06 single point, 3 runs (cell with vacuum): from 90 s (24 atoms, 9 k-points) to 4.2 min (48 atoms, 6 k-points) on 16 vCPUs (AMD EPYC), summing to 7.3 min.", "Together these used 13 vCPU-hours.", "These runs were for 6 cuts of its faces together."]}}